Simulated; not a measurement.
{"series": "N, at the vacancy that O101 leaves in a stack of amorphous Al₂O₃ on amorphous InGa₃Zn₂O₈, and in stacks made from the same glass, by the channel's share of In among In and Ga", "what_changes": "the channel's share of In among In and Ga, and with it the glass's own bonds and built-in field, as it rearranged when its cations were replaced. So a change between members is partly an accident of this small cell, and needn't have the sign of the mean over a film", "about": "These values are gathered from the members' own records, and the series may have further members that aren't given here. A pair of members is compared in the methods that have both. The methods disagree on it if two put it in opposite orders, each by more than any stated margin, and it's otherwise too close to tell if one is within that margin. Signs are counted likewise. A percentage is null where the mean size is within the margin. Agreement between methods doesn't show that they're right.", "quantities": [{"quantity": "the binding energy against the free atoms or radicals, in eV, with the Fermi level at mid-gap in the material that each member names", "methods_and_checks": [{"for": ["25%: a vacancy of O, with amorphous InGa₃Zn₂O₈"], "about": "Plane-wave PAW DFT, with waves that fade out about a cutoff of 510 eV and end at 561, the one k-point (¼, ¼, ¼) and 0.01 eV of Gaussian smearing. The meta-GGA r²SCAN and the screened hybrid HSE06 each relaxed all the atoms, at a fixed lattice. The learned potential PET-MAD proposed the forms. Each defect is in its lowest held charge, and a group such as OH is whole unless a note says otherwise. A layer's band edges are calculated apart, in the same functional on a k-mesh, and lined up by the potential at its inner atoms. They are the bulk material's, and lack a thin layer's confinement, though a monolayer's are those of the lone sheet. A crystal's have r²SCAN's shift from spin–orbit coupling, which nothing else has, and a glass's lie in the tails of its bands. Against 10 measured activation energies of H₂'s reaction with dangling bonds and of the H's loss, with zero-point terms, HSE06 was 0.35 eV off on average (16% of their size). That missed our marks, but beat predicting no change between like cases. The others' mean misses were: HISS 0.36 eV (17%), r²SCAN 0.39 eV (18%). At the Si and Ge of a channel, its barriers counted from H₂ in the gas were on average 0.33 eV too low (21%), and its energies to free an H atom 0.48 eV too high (18%). Some of the measured barriers count from H₂ dissolved in the oxide, which could move that first error by 0.1 eV (6%) either way. Those are all in Si, SiGe, SiC or SiO₂, and no other material's, passivant's or step's energy was checked. r²SCAN's anharmonic X–H stretches were on average 2.6% from 12 measured ones, some of them on free surfaces. That failed our check, as it did no better between like cases than predicting no change. Against 10 measured levels of dangling bonds at Si and SiC under SiO₂, HSE06 was 0.58 eV off on average (28% of the gap). That failed our check, as it did no better between like cases than predicting no change. On Si its +1/0 levels were on average 0.31 eV too low (28%), and its 0/−1 levels 0.13 eV too high (12%). On SiC those of a C adatom over a second-layer C, which may not be the measured centre, were 2.01 eV too high (62%). Against 46 measured levels of main-group defects in bulk crystals, placed in the middle of such stacks' channels, HSE06 gave a value for 43, and was 0.13 eV off on average (7% of the gap). That missed our marks, but beat predicting no change between like cases. Against 24 measured levels of transition metals placed likewise, HSE06 was 0.18 eV off on average (13% of the gap). That passed our check. Against 9 measured levels in insulators, which are less surely assigned, HSE06 gave a value for 7, and was 0.54 eV off on average (8% of the insulator's calculated gap), mostly too low. That missed our marks, but beat predicting no change between like cases. Against 36 measured valence offsets at insulators, HSE06 was 0.73 eV off on average (36% of their size), mostly too low. That missed our marks, but beat predicting no change between like cases. HSE06's isotropic hyperfine couplings were a median of 22% from 9 measured ones. That missed our marks, but beat predicting no change between like cases."}, {"for": ["50%: a vacancy of O, with amorphous InGaZnO₄"], "about": "Plane-wave PAW DFT, with waves that fade out about a cutoff of 510 eV and end at 561, the one k-point (¼, ¼, ¼) and 0.01 eV of Gaussian smearing. The meta-GGA r²SCAN and the screened hybrid HSE06 each relaxed all the atoms, at a fixed lattice. The learned potential PET-MAD proposed the forms. Each defect is in its lowest held charge, and a group such as OH is whole unless a note says otherwise. A layer's band edges are calculated apart, in the same functional on a k-mesh, and lined up by the potential at its inner atoms. They are the bulk material's, and lack a thin layer's confinement, though a monolayer's are those of the lone sheet. A crystal's have r²SCAN's shift from spin–orbit coupling, which nothing else has, and a glass's lie in the tails of its bands. Against 10 measured activation energies of H₂'s reaction with dangling bonds and of the H's loss, with zero-point terms, HSE06 was 0.35 eV off on average (16% of their size). That missed our marks, but beat predicting no change between like cases. The others' mean misses were: HISS 0.36 eV (17%), r²SCAN 0.39 eV (18%). At the Si and Ge of a channel, its barriers counted from H₂ in the gas were on average 0.33 eV too low (21%), and its energies to free an H atom 0.48 eV too high (18%). Some of the measured barriers count from H₂ dissolved in the oxide, which could move that first error by 0.1 eV (6%) either way. Those are all in Si, SiGe, SiC or SiO₂, and no other material's, passivant's or step's energy was checked. r²SCAN's anharmonic X–H stretches were on average 2.6% from 12 measured ones, some of them on free surfaces. That failed our check, as it did no better between like cases than predicting no change. Against 10 measured levels of dangling bonds at Si and SiC under SiO₂, HSE06 was 0.58 eV off on average (28% of the gap). That failed our check, as it did no better between like cases than predicting no change. On Si its +1/0 levels were on average 0.31 eV too low (28%), and its 0/−1 levels 0.13 eV too high (12%). On SiC those of a C adatom over a second-layer C, which may not be the measured centre, were 2.01 eV too high (62%). Against 46 measured levels of main-group defects in bulk crystals, placed in the middle of such stacks' channels, HSE06 gave a value for 43, and was 0.13 eV off on average (7% of the gap). That missed our marks, but beat predicting no change between like cases. Against 24 measured levels of transition metals placed likewise, HSE06 was 0.18 eV off on average (13% of the gap). That passed our check. Against 9 measured levels in insulators, which are less surely assigned, HSE06 gave a value for 7, and was 0.54 eV off on average (8% of the insulator's calculated gap), mostly too low. That missed our marks, but beat predicting no change between like cases. Against 36 measured valence offsets at insulators, HSE06 was 0.73 eV off on average (36% of their size), mostly too low. That missed our marks, but beat predicting no change between like cases. HSE06's isotropic hyperfine couplings were a median of 22% from 9 measured ones. That missed our marks, but beat predicting no change between like cases. For amorphous Al₂O₃ on amorphous InGaZnO₄, the HSE06 barrier for holes from amorphous InGaZnO₄ into amorphous Al₂O₃, as a mean over its interfaces, is 1.21 eV (127%) under one laboratory's measurement, and has the opposite sign, so which side's band edge is the higher is probably wrong here."}], "members": [{"member": "25%: a vacancy of O, with amorphous InGa₃Zn₂O₈", "note": "At mid-gap HSE06 has the charge +2 when bare, and +2 with the passivant. Bare: In HSE06's charge +2 and +1 the atoms that have moved or rebonded reach nearly or right across the cell, so that form may need its own periodic images. In HSE06's charge +5 the passivant has left the vacancy's neighbours, and bonds only to O216 and O240. That charge's energies and levels are those of the open vacancy with the passivant beside it. Bare: In r²SCAN charge +2 lies 0.56 eV lower, by its relaxation alone, once the defect has moved to a site nearby, which isn't counted here. Bare: In HSE06 these atoms have left their sites in the clean stack, by up to 1.6 Å: in charge +2, Ga11 and Al164; in charge +1, Al164. The energies and levels of such a charge include that rearrangement. With the passivant: In HSE06 these atoms have left their sites in the clean stack, by up to 1.8 Å: in charge +5 and +4, Ga11, Al163, Al164 and O216; in charge +3, Ga11. The energies and levels of such a charge include that rearrangement. With the passivant: In HSE06's charge +5 and +4 the stack has rebonded well beyond the defect, and an atom over 5 Å away has moved by over 1 Å. Its energy and levels include that rearrangement. With the passivant: In HSE06 the far atoms' potential fits the model of charge +5 poorly, so its correction is less sure."}, {"member": "50%: a vacancy of O, with amorphous InGaZnO₄", "note": "At mid-gap HSE06 has the charge +2 when bare, and +2 with the passivant. Bare: In HSE06's charge +2, +1 and 0 the atoms that have moved or rebonded reach nearly or right across the cell, so that form may need its own periodic images. In HSE06's charge +5 the passivant has left the vacancy's neighbours, and bonds only to O216. That charge's energies and levels are those of the open vacancy with the passivant beside it. In HSE06's charge +4 the passivant has left the vacancy's neighbours, and bonds only to O216. That charge's energies and levels are those of the open vacancy with the passivant beside it. Bare: In HSE06 charge +2 lies 0.25 eV lower, by its relaxation alone, once the defect has moved to a site nearby, which isn't counted here. Bare: In HSE06 these atoms have left their sites in the clean stack, by up to 1.8 Å: in charge +2, +1 and 0, Al178. The energies and levels of such a charge include that rearrangement. Bare: In charge +2 the atoms ended in different forms in HSE06 and r²SCAN, so part of their difference is one of structure. Bare: In HSE06's charge +2, +1 and 0 the stack has rebonded well beyond the defect, and an atom over 5 Å away has moved by over 1 Å. Its energy and levels include that rearrangement. With the passivant: In HSE06 these atoms have left their sites in the clean stack, by up to 2.9 Å: in charge +5, Ga11, Al178 and O216; in charge +4, Ga11 and Al178; in charge +3, +2 and +1, O137 and Al178. The energies and levels of such a charge include that rearrangement. With the passivant: In HSE06's charge +5, +4, +3, +2 and +1 the stack has rebonded well beyond the defect, and an atom over 5 Å away has moved by over 1 Å. Its energy and levels include that rearrangement. With the passivant: In HSE06 the far atoms' potential fits the model of charge +5 poorly, so its correction is less sure. ", "r²SCAN": 1.53}]}, {"quantity": "the energy that passivation takes up, in eV, with atoms exchanged with their elements and the Fermi level at mid-gap in the material that each member names", "methods_and_checks": [{"for": ["25%: a vacancy of O, with amorphous InGa₃Zn₂O₈"], "about": "Plane-wave PAW DFT, with waves that fade out about a cutoff of 510 eV and end at 561, the one k-point (¼, ¼, ¼) and 0.01 eV of Gaussian smearing. The meta-GGA r²SCAN and the screened hybrid HSE06 each relaxed all the atoms, at a fixed lattice. The learned potential PET-MAD proposed the forms. Each defect is in its lowest held charge, and a group such as OH is whole unless a note says otherwise. A layer's band edges are calculated apart, in the same functional on a k-mesh, and lined up by the potential at its inner atoms. They are the bulk material's, and lack a thin layer's confinement, though a monolayer's are those of the lone sheet. A crystal's have r²SCAN's shift from spin–orbit coupling, which nothing else has, and a glass's lie in the tails of its bands. Against 10 measured activation energies of H₂'s reaction with dangling bonds and of the H's loss, with zero-point terms, HSE06 was 0.35 eV off on average (16% of their size). That missed our marks, but beat predicting no change between like cases. The others' mean misses were: HISS 0.36 eV (17%), r²SCAN 0.39 eV (18%). At the Si and Ge of a channel, its barriers counted from H₂ in the gas were on average 0.33 eV too low (21%), and its energies to free an H atom 0.48 eV too high (18%). Some of the measured barriers count from H₂ dissolved in the oxide, which could move that first error by 0.1 eV (6%) either way. Those are all in Si, SiGe, SiC or SiO₂, and no other material's, passivant's or step's energy was checked. r²SCAN's anharmonic X–H stretches were on average 2.6% from 12 measured ones, some of them on free surfaces. That failed our check, as it did no better between like cases than predicting no change. Against 10 measured levels of dangling bonds at Si and SiC under SiO₂, HSE06 was 0.58 eV off on average (28% of the gap). That failed our check, as it did no better between like cases than predicting no change. On Si its +1/0 levels were on average 0.31 eV too low (28%), and its 0/−1 levels 0.13 eV too high (12%). On SiC those of a C adatom over a second-layer C, which may not be the measured centre, were 2.01 eV too high (62%). Against 46 measured levels of main-group defects in bulk crystals, placed in the middle of such stacks' channels, HSE06 gave a value for 43, and was 0.13 eV off on average (7% of the gap). That missed our marks, but beat predicting no change between like cases. Against 24 measured levels of transition metals placed likewise, HSE06 was 0.18 eV off on average (13% of the gap). That passed our check. Against 9 measured levels in insulators, which are less surely assigned, HSE06 gave a value for 7, and was 0.54 eV off on average (8% of the insulator's calculated gap), mostly too low. That missed our marks, but beat predicting no change between like cases. Against 36 measured valence offsets at insulators, HSE06 was 0.73 eV off on average (36% of their size), mostly too low. That missed our marks, but beat predicting no change between like cases. HSE06's isotropic hyperfine couplings were a median of 22% from 9 measured ones. That missed our marks, but beat predicting no change between like cases."}, {"for": ["50%: a vacancy of O, with amorphous InGaZnO₄"], "about": "Plane-wave PAW DFT, with waves that fade out about a cutoff of 510 eV and end at 561, the one k-point (¼, ¼, ¼) and 0.01 eV of Gaussian smearing. The meta-GGA r²SCAN and the screened hybrid HSE06 each relaxed all the atoms, at a fixed lattice. The learned potential PET-MAD proposed the forms. Each defect is in its lowest held charge, and a group such as OH is whole unless a note says otherwise. A layer's band edges are calculated apart, in the same functional on a k-mesh, and lined up by the potential at its inner atoms. They are the bulk material's, and lack a thin layer's confinement, though a monolayer's are those of the lone sheet. A crystal's have r²SCAN's shift from spin–orbit coupling, which nothing else has, and a glass's lie in the tails of its bands. Against 10 measured activation energies of H₂'s reaction with dangling bonds and of the H's loss, with zero-point terms, HSE06 was 0.35 eV off on average (16% of their size). That missed our marks, but beat predicting no change between like cases. The others' mean misses were: HISS 0.36 eV (17%), r²SCAN 0.39 eV (18%). At the Si and Ge of a channel, its barriers counted from H₂ in the gas were on average 0.33 eV too low (21%), and its energies to free an H atom 0.48 eV too high (18%). Some of the measured barriers count from H₂ dissolved in the oxide, which could move that first error by 0.1 eV (6%) either way. Those are all in Si, SiGe, SiC or SiO₂, and no other material's, passivant's or step's energy was checked. r²SCAN's anharmonic X–H stretches were on average 2.6% from 12 measured ones, some of them on free surfaces. That failed our check, as it did no better between like cases than predicting no change. Against 10 measured levels of dangling bonds at Si and SiC under SiO₂, HSE06 was 0.58 eV off on average (28% of the gap). That failed our check, as it did no better between like cases than predicting no change. On Si its +1/0 levels were on average 0.31 eV too low (28%), and its 0/−1 levels 0.13 eV too high (12%). On SiC those of a C adatom over a second-layer C, which may not be the measured centre, were 2.01 eV too high (62%). Against 46 measured levels of main-group defects in bulk crystals, placed in the middle of such stacks' channels, HSE06 gave a value for 43, and was 0.13 eV off on average (7% of the gap). That missed our marks, but beat predicting no change between like cases. Against 24 measured levels of transition metals placed likewise, HSE06 was 0.18 eV off on average (13% of the gap). That passed our check. Against 9 measured levels in insulators, which are less surely assigned, HSE06 gave a value for 7, and was 0.54 eV off on average (8% of the insulator's calculated gap), mostly too low. That missed our marks, but beat predicting no change between like cases. Against 36 measured valence offsets at insulators, HSE06 was 0.73 eV off on average (36% of their size), mostly too low. That missed our marks, but beat predicting no change between like cases. HSE06's isotropic hyperfine couplings were a median of 22% from 9 measured ones. That missed our marks, but beat predicting no change between like cases. For amorphous Al₂O₃ on amorphous InGaZnO₄, the HSE06 barrier for holes from amorphous InGaZnO₄ into amorphous Al₂O₃, as a mean over its interfaces, is 1.21 eV (127%) under one laboratory's measurement, and has the opposite sign, so which side's band edge is the higher is probably wrong here."}], "members": [{"member": "25%: a vacancy of O, with amorphous InGa₃Zn₂O₈", "note": "At mid-gap HSE06 has the charge +2 when bare, and +2 with the passivant. Bare: In HSE06's charge +2 and +1 the atoms that have moved or rebonded reach nearly or right across the cell, so that form may need its own periodic images. In HSE06's charge +5 the passivant has left the vacancy's neighbours, and bonds only to O216 and O240. That charge's energies and levels are those of the open vacancy with the passivant beside it. Bare: In r²SCAN charge +2 lies 0.56 eV lower, by its relaxation alone, once the defect has moved to a site nearby, which isn't counted here. Bare: In HSE06 these atoms have left their sites in the clean stack, by up to 1.6 Å: in charge +2, Ga11 and Al164; in charge +1, Al164. The energies and levels of such a charge include that rearrangement. With the passivant: In HSE06 these atoms have left their sites in the clean stack, by up to 1.8 Å: in charge +5 and +4, Ga11, Al163, Al164 and O216; in charge +3, Ga11. The energies and levels of such a charge include that rearrangement. With the passivant: In HSE06's charge +5 and +4 the stack has rebonded well beyond the defect, and an atom over 5 Å away has moved by over 1 Å. Its energy and levels include that rearrangement. With the passivant: In HSE06 the far atoms' potential fits the model of charge +5 poorly, so its correction is less sure."}, {"member": "50%: a vacancy of O, with amorphous InGaZnO₄", "note": "At mid-gap HSE06 has the charge +2 when bare, and +2 with the passivant. Bare: In HSE06's charge +2, +1 and 0 the atoms that have moved or rebonded reach nearly or right across the cell, so that form may need its own periodic images. In HSE06's charge +5 the passivant has left the vacancy's neighbours, and bonds only to O216. That charge's energies and levels are those of the open vacancy with the passivant beside it. In HSE06's charge +4 the passivant has left the vacancy's neighbours, and bonds only to O216. That charge's energies and levels are those of the open vacancy with the passivant beside it. Bare: In HSE06 charge +2 lies 0.25 eV lower, by its relaxation alone, once the defect has moved to a site nearby, which isn't counted here. Bare: In HSE06 these atoms have left their sites in the clean stack, by up to 1.8 Å: in charge +2, +1 and 0, Al178. The energies and levels of such a charge include that rearrangement. Bare: In charge +2 the atoms ended in different forms in HSE06 and r²SCAN, so part of their difference is one of structure. Bare: In HSE06's charge +2, +1 and 0 the stack has rebonded well beyond the defect, and an atom over 5 Å away has moved by over 1 Å. Its energy and levels include that rearrangement. With the passivant: In HSE06 these atoms have left their sites in the clean stack, by up to 2.9 Å: in charge +5, Ga11, Al178 and O216; in charge +4, Ga11 and Al178; in charge +3, +2 and +1, O137 and Al178. The energies and levels of such a charge include that rearrangement. With the passivant: In HSE06's charge +5, +4, +3, +2 and +1 the stack has rebonded well beyond the defect, and an atom over 5 Å away has moved by over 1 Å. Its energy and levels include that rearrangement. With the passivant: In HSE06 the far atoms' potential fits the model of charge +5 poorly, so its correction is less sure. ", "HSE06": 3.25, "HISS": 3.02, "r²SCAN": 3.26}]}, {"quantity": "the level +5/+4 with the passivant, in eV over the valence edge of the material that each member names", "methods_and_checks": [{"for": ["25%: a vacancy of O, with amorphous InGa₃Zn₂O₈"], "about": "Plane-wave PAW DFT, with waves that fade out about a cutoff of 510 eV and end at 561, the one k-point (¼, ¼, ¼) and 0.01 eV of Gaussian smearing. The meta-GGA r²SCAN and the screened hybrid HSE06 each relaxed all the atoms, at a fixed lattice. The learned potential PET-MAD proposed the forms. Each defect is in its lowest held charge, and a group such as OH is whole unless a note says otherwise. A layer's band edges are calculated apart, in the same functional on a k-mesh, and lined up by the potential at its inner atoms. They are the bulk material's, and lack a thin layer's confinement, though a monolayer's are those of the lone sheet. A crystal's have r²SCAN's shift from spin–orbit coupling, which nothing else has, and a glass's lie in the tails of its bands. Against 10 measured activation energies of H₂'s reaction with dangling bonds and of the H's loss, with zero-point terms, HSE06 was 0.35 eV off on average (16% of their size). That missed our marks, but beat predicting no change between like cases. The others' mean misses were: HISS 0.36 eV (17%), r²SCAN 0.39 eV (18%). At the Si and Ge of a channel, its barriers counted from H₂ in the gas were on average 0.33 eV too low (21%), and its energies to free an H atom 0.48 eV too high (18%). Some of the measured barriers count from H₂ dissolved in the oxide, which could move that first error by 0.1 eV (6%) either way. Those are all in Si, SiGe, SiC or SiO₂, and no other material's, passivant's or step's energy was checked. r²SCAN's anharmonic X–H stretches were on average 2.6% from 12 measured ones, some of them on free surfaces. That failed our check, as it did no better between like cases than predicting no change. Against 10 measured levels of dangling bonds at Si and SiC under SiO₂, HSE06 was 0.58 eV off on average (28% of the gap). That failed our check, as it did no better between like cases than predicting no change. On Si its +1/0 levels were on average 0.31 eV too low (28%), and its 0/−1 levels 0.13 eV too high (12%). On SiC those of a C adatom over a second-layer C, which may not be the measured centre, were 2.01 eV too high (62%). Against 46 measured levels of main-group defects in bulk crystals, placed in the middle of such stacks' channels, HSE06 gave a value for 43, and was 0.13 eV off on average (7% of the gap). That missed our marks, but beat predicting no change between like cases. Against 24 measured levels of transition metals placed likewise, HSE06 was 0.18 eV off on average (13% of the gap). That passed our check. Against 9 measured levels in insulators, which are less surely assigned, HSE06 gave a value for 7, and was 0.54 eV off on average (8% of the insulator's calculated gap), mostly too low. That missed our marks, but beat predicting no change between like cases. Against 36 measured valence offsets at insulators, HSE06 was 0.73 eV off on average (36% of their size), mostly too low. That missed our marks, but beat predicting no change between like cases. HSE06's isotropic hyperfine couplings were a median of 22% from 9 measured ones. That missed our marks, but beat predicting no change between like cases."}, {"for": ["50%: a vacancy of O, with amorphous InGaZnO₄"], "about": "Plane-wave PAW DFT, with waves that fade out about a cutoff of 510 eV and end at 561, the one k-point (¼, ¼, ¼) and 0.01 eV of Gaussian smearing. The meta-GGA r²SCAN and the screened hybrid HSE06 each relaxed all the atoms, at a fixed lattice. The learned potential PET-MAD proposed the forms. Each defect is in its lowest held charge, and a group such as OH is whole unless a note says otherwise. A layer's band edges are calculated apart, in the same functional on a k-mesh, and lined up by the potential at its inner atoms. They are the bulk material's, and lack a thin layer's confinement, though a monolayer's are those of the lone sheet. A crystal's have r²SCAN's shift from spin–orbit coupling, which nothing else has, and a glass's lie in the tails of its bands. Against 10 measured activation energies of H₂'s reaction with dangling bonds and of the H's loss, with zero-point terms, HSE06 was 0.35 eV off on average (16% of their size). That missed our marks, but beat predicting no change between like cases. The others' mean misses were: HISS 0.36 eV (17%), r²SCAN 0.39 eV (18%). At the Si and Ge of a channel, its barriers counted from H₂ in the gas were on average 0.33 eV too low (21%), and its energies to free an H atom 0.48 eV too high (18%). Some of the measured barriers count from H₂ dissolved in the oxide, which could move that first error by 0.1 eV (6%) either way. Those are all in Si, SiGe, SiC or SiO₂, and no other material's, passivant's or step's energy was checked. r²SCAN's anharmonic X–H stretches were on average 2.6% from 12 measured ones, some of them on free surfaces. That failed our check, as it did no better between like cases than predicting no change. Against 10 measured levels of dangling bonds at Si and SiC under SiO₂, HSE06 was 0.58 eV off on average (28% of the gap). That failed our check, as it did no better between like cases than predicting no change. On Si its +1/0 levels were on average 0.31 eV too low (28%), and its 0/−1 levels 0.13 eV too high (12%). On SiC those of a C adatom over a second-layer C, which may not be the measured centre, were 2.01 eV too high (62%). Against 46 measured levels of main-group defects in bulk crystals, placed in the middle of such stacks' channels, HSE06 gave a value for 43, and was 0.13 eV off on average (7% of the gap). That missed our marks, but beat predicting no change between like cases. Against 24 measured levels of transition metals placed likewise, HSE06 was 0.18 eV off on average (13% of the gap). That passed our check. Against 9 measured levels in insulators, which are less surely assigned, HSE06 gave a value for 7, and was 0.54 eV off on average (8% of the insulator's calculated gap), mostly too low. That missed our marks, but beat predicting no change between like cases. Against 36 measured valence offsets at insulators, HSE06 was 0.73 eV off on average (36% of their size), mostly too low. That missed our marks, but beat predicting no change between like cases. HSE06's isotropic hyperfine couplings were a median of 22% from 9 measured ones. That missed our marks, but beat predicting no change between like cases. For amorphous Al₂O₃ on amorphous InGaZnO₄, the HSE06 barrier for holes from amorphous InGaZnO₄ into amorphous Al₂O₃, as a mean over its interfaces, is 1.21 eV (127%) under one laboratory's measurement, and has the opposite sign, so which side's band edge is the higher is probably wrong here."}], "members": [{"member": "25%: a vacancy of O, with amorphous InGa₃Zn₂O₈", "note": "In HSE06's charge +5 the passivant has left the vacancy's neighbours, and bonds only to O216 and O240. That charge's energies and levels are those of the open vacancy with the passivant beside it. Bare: In r²SCAN charge +2 lies 0.56 eV lower, by its relaxation alone, once the defect has moved to a site nearby, which isn't counted here. Bare: In HSE06 these atoms have left their sites in the clean stack, by up to 1.6 Å: in charge +2, Ga11 and Al164; in charge +1, Al164. The energies and levels of such a charge include that rearrangement. With the passivant: In HSE06 these atoms have left their sites in the clean stack, by up to 1.8 Å: in charge +5 and +4, Ga11, Al163, Al164 and O216; in charge +3, Ga11. The energies and levels of such a charge include that rearrangement. With the passivant: In HSE06's charge +5 and +4 the stack has rebonded well beyond the defect, and an atom over 5 Å away has moved by over 1 Å. Its energy and levels include that rearrangement. With the passivant: In HSE06 the far atoms' potential fits the model of charge +5 poorly, so its correction is less sure.", "HSE06": 1.24, "HISS": 1.71, "TASK": -0.07}, {"member": "50%: a vacancy of O, with amorphous InGaZnO₄", "note": "In HSE06's charge +5 the passivant has left the vacancy's neighbours, and bonds only to O216. That charge's energies and levels are those of the open vacancy with the passivant beside it. In HSE06's charge +4 the passivant has left the vacancy's neighbours, and bonds only to O216. That charge's energies and levels are those of the open vacancy with the passivant beside it. Bare: In HSE06 charge +2 lies 0.25 eV lower, by its relaxation alone, once the defect has moved to a site nearby, which isn't counted here. Bare: In HSE06 these atoms have left their sites in the clean stack, by up to 1.8 Å: in charge +2, +1 and 0, Al178. The energies and levels of such a charge include that rearrangement. Bare: In charge +2 the atoms ended in different forms in HSE06 and r²SCAN, so part of their difference is one of structure. Bare: In HSE06's charge +2, +1 and 0 the stack has rebonded well beyond the defect, and an atom over 5 Å away has moved by over 1 Å. Its energy and levels include that rearrangement. With the passivant: In HSE06 these atoms have left their sites in the clean stack, by up to 2.9 Å: in charge +5, Ga11, Al178 and O216; in charge +4, Ga11 and Al178; in charge +3, +2 and +1, O137 and Al178. The energies and levels of such a charge include that rearrangement. With the passivant: In HSE06's charge +5, +4, +3, +2 and +1 the stack has rebonded well beyond the defect, and an atom over 5 Å away has moved by over 1 Å. Its energy and levels include that rearrangement. With the passivant: In HSE06 the far atoms' potential fits the model of charge +5 poorly, so its correction is less sure. ", "HSE06": 0.91, "HISS": 1.12, "TASK": 0.02, "r²SCAN": 0.24}], "agreement": {"margin": 0.05, "HISS against HSE06": {"on_each_member's_sign": {"agree": 2, "disagree": 0}, "on_each_pair's_order": {"agree": 1, "disagree": 0}, "mean_difference": 0.34, "mean_absolute_difference_as_percent_of_the_mean_size": 31.6, "mean_absolute_difference_in_changes_between_members_as_percent_of_their_mean_size": 78.8}, "TASK against HSE06": {"on_each_member's_sign": {"agree": 0, "disagree": 1, "too_close_to_tell": 1}, "on_each_pair's_order": {"agree": 0, "disagree": 1}, "mean_difference": -1.1, "mean_absolute_difference_as_percent_of_the_mean_size": 102.3, "mean_absolute_difference_in_changes_between_members_as_percent_of_their_mean_size": 127.3}}}, {"quantity": "the level +4/+3 with the passivant, in eV over the valence edge of the material that each member names", "methods_and_checks": [{"for": ["25%: a vacancy of O, with amorphous InGa₃Zn₂O₈"], "about": "Plane-wave PAW DFT, with waves that fade out about a cutoff of 510 eV and end at 561, the one k-point (¼, ¼, ¼) and 0.01 eV of Gaussian smearing. The meta-GGA r²SCAN and the screened hybrid HSE06 each relaxed all the atoms, at a fixed lattice. The learned potential PET-MAD proposed the forms. Each defect is in its lowest held charge, and a group such as OH is whole unless a note says otherwise. A layer's band edges are calculated apart, in the same functional on a k-mesh, and lined up by the potential at its inner atoms. They are the bulk material's, and lack a thin layer's confinement, though a monolayer's are those of the lone sheet. A crystal's have r²SCAN's shift from spin–orbit coupling, which nothing else has, and a glass's lie in the tails of its bands. Against 10 measured activation energies of H₂'s reaction with dangling bonds and of the H's loss, with zero-point terms, HSE06 was 0.35 eV off on average (16% of their size). That missed our marks, but beat predicting no change between like cases. The others' mean misses were: HISS 0.36 eV (17%), r²SCAN 0.39 eV (18%). At the Si and Ge of a channel, its barriers counted from H₂ in the gas were on average 0.33 eV too low (21%), and its energies to free an H atom 0.48 eV too high (18%). Some of the measured barriers count from H₂ dissolved in the oxide, which could move that first error by 0.1 eV (6%) either way. Those are all in Si, SiGe, SiC or SiO₂, and no other material's, passivant's or step's energy was checked. r²SCAN's anharmonic X–H stretches were on average 2.6% from 12 measured ones, some of them on free surfaces. That failed our check, as it did no better between like cases than predicting no change. Against 10 measured levels of dangling bonds at Si and SiC under SiO₂, HSE06 was 0.58 eV off on average (28% of the gap). That failed our check, as it did no better between like cases than predicting no change. On Si its +1/0 levels were on average 0.31 eV too low (28%), and its 0/−1 levels 0.13 eV too high (12%). On SiC those of a C adatom over a second-layer C, which may not be the measured centre, were 2.01 eV too high (62%). Against 46 measured levels of main-group defects in bulk crystals, placed in the middle of such stacks' channels, HSE06 gave a value for 43, and was 0.13 eV off on average (7% of the gap). That missed our marks, but beat predicting no change between like cases. Against 24 measured levels of transition metals placed likewise, HSE06 was 0.18 eV off on average (13% of the gap). That passed our check. Against 9 measured levels in insulators, which are less surely assigned, HSE06 gave a value for 7, and was 0.54 eV off on average (8% of the insulator's calculated gap), mostly too low. That missed our marks, but beat predicting no change between like cases. Against 36 measured valence offsets at insulators, HSE06 was 0.73 eV off on average (36% of their size), mostly too low. That missed our marks, but beat predicting no change between like cases. HSE06's isotropic hyperfine couplings were a median of 22% from 9 measured ones. That missed our marks, but beat predicting no change between like cases."}, {"for": ["50%: a vacancy of O, with amorphous InGaZnO₄"], "about": "Plane-wave PAW DFT, with waves that fade out about a cutoff of 510 eV and end at 561, the one k-point (¼, ¼, ¼) and 0.01 eV of Gaussian smearing. The meta-GGA r²SCAN and the screened hybrid HSE06 each relaxed all the atoms, at a fixed lattice. The learned potential PET-MAD proposed the forms. Each defect is in its lowest held charge, and a group such as OH is whole unless a note says otherwise. A layer's band edges are calculated apart, in the same functional on a k-mesh, and lined up by the potential at its inner atoms. They are the bulk material's, and lack a thin layer's confinement, though a monolayer's are those of the lone sheet. A crystal's have r²SCAN's shift from spin–orbit coupling, which nothing else has, and a glass's lie in the tails of its bands. Against 10 measured activation energies of H₂'s reaction with dangling bonds and of the H's loss, with zero-point terms, HSE06 was 0.35 eV off on average (16% of their size). That missed our marks, but beat predicting no change between like cases. The others' mean misses were: HISS 0.36 eV (17%), r²SCAN 0.39 eV (18%). At the Si and Ge of a channel, its barriers counted from H₂ in the gas were on average 0.33 eV too low (21%), and its energies to free an H atom 0.48 eV too high (18%). Some of the measured barriers count from H₂ dissolved in the oxide, which could move that first error by 0.1 eV (6%) either way. Those are all in Si, SiGe, SiC or SiO₂, and no other material's, passivant's or step's energy was checked. r²SCAN's anharmonic X–H stretches were on average 2.6% from 12 measured ones, some of them on free surfaces. That failed our check, as it did no better between like cases than predicting no change. Against 10 measured levels of dangling bonds at Si and SiC under SiO₂, HSE06 was 0.58 eV off on average (28% of the gap). That failed our check, as it did no better between like cases than predicting no change. On Si its +1/0 levels were on average 0.31 eV too low (28%), and its 0/−1 levels 0.13 eV too high (12%). On SiC those of a C adatom over a second-layer C, which may not be the measured centre, were 2.01 eV too high (62%). Against 46 measured levels of main-group defects in bulk crystals, placed in the middle of such stacks' channels, HSE06 gave a value for 43, and was 0.13 eV off on average (7% of the gap). That missed our marks, but beat predicting no change between like cases. Against 24 measured levels of transition metals placed likewise, HSE06 was 0.18 eV off on average (13% of the gap). That passed our check. Against 9 measured levels in insulators, which are less surely assigned, HSE06 gave a value for 7, and was 0.54 eV off on average (8% of the insulator's calculated gap), mostly too low. That missed our marks, but beat predicting no change between like cases. Against 36 measured valence offsets at insulators, HSE06 was 0.73 eV off on average (36% of their size), mostly too low. That missed our marks, but beat predicting no change between like cases. HSE06's isotropic hyperfine couplings were a median of 22% from 9 measured ones. That missed our marks, but beat predicting no change between like cases. For amorphous Al₂O₃ on amorphous InGaZnO₄, the HSE06 barrier for holes from amorphous InGaZnO₄ into amorphous Al₂O₃, as a mean over its interfaces, is 1.21 eV (127%) under one laboratory's measurement, and has the opposite sign, so which side's band edge is the higher is probably wrong here."}], "members": [{"member": "25%: a vacancy of O, with amorphous InGa₃Zn₂O₈", "note": "In HSE06 these two charges are never the lowest together. In HSE06's charge +5 the passivant has left the vacancy's neighbours, and bonds only to O216 and O240. That charge's energies and levels are those of the open vacancy with the passivant beside it. Bare: In r²SCAN charge +2 lies 0.56 eV lower, by its relaxation alone, once the defect has moved to a site nearby, which isn't counted here. Bare: In HSE06 these atoms have left their sites in the clean stack, by up to 1.6 Å: in charge +2, Ga11 and Al164; in charge +1, Al164. The energies and levels of such a charge include that rearrangement. With the passivant: In HSE06 these atoms have left their sites in the clean stack, by up to 1.8 Å: in charge +5 and +4, Ga11, Al163, Al164 and O216; in charge +3, Ga11. The energies and levels of such a charge include that rearrangement. With the passivant: In HSE06's charge +5 and +4 the stack has rebonded well beyond the defect, and an atom over 5 Å away has moved by over 1 Å. Its energy and levels include that rearrangement. With the passivant: In HSE06 the far atoms' potential fits the model of charge +5 poorly, so its correction is less sure."}, {"member": "50%: a vacancy of O, with amorphous InGaZnO₄", "note": "In HSE06 these two charges are never the lowest together. In HSE06's charge +5 the passivant has left the vacancy's neighbours, and bonds only to O216. That charge's energies and levels are those of the open vacancy with the passivant beside it. In HSE06's charge +4 the passivant has left the vacancy's neighbours, and bonds only to O216. That charge's energies and levels are those of the open vacancy with the passivant beside it. Bare: In HSE06 charge +2 lies 0.25 eV lower, by its relaxation alone, once the defect has moved to a site nearby, which isn't counted here. Bare: In HSE06 these atoms have left their sites in the clean stack, by up to 1.8 Å: in charge +2, +1 and 0, Al178. The energies and levels of such a charge include that rearrangement. Bare: In charge +2 the atoms ended in different forms in HSE06 and r²SCAN, so part of their difference is one of structure. Bare: In HSE06's charge +2, +1 and 0 the stack has rebonded well beyond the defect, and an atom over 5 Å away has moved by over 1 Å. Its energy and levels include that rearrangement. With the passivant: In HSE06 these atoms have left their sites in the clean stack, by up to 2.9 Å: in charge +5, Ga11, Al178 and O216; in charge +4, Ga11 and Al178; in charge +3, +2 and +1, O137 and Al178. The energies and levels of such a charge include that rearrangement. With the passivant: In HSE06's charge +5, +4, +3, +2 and +1 the stack has rebonded well beyond the defect, and an atom over 5 Å away has moved by over 1 Å. Its energy and levels include that rearrangement. With the passivant: In HSE06 the far atoms' potential fits the model of charge +5 poorly, so its correction is less sure. ", "HSE06": 1.33, "HISS": 1.83, "TASK": -0.03, "r²SCAN": 0.06}]}, {"quantity": "the level +4/+2 with the passivant, in eV over the valence edge of the material that each member names", "methods_and_checks": [{"for": ["25%: a vacancy of O, with amorphous InGa₃Zn₂O₈"], "about": "Plane-wave PAW DFT, with waves that fade out about a cutoff of 510 eV and end at 561, the one k-point (¼, ¼, ¼) and 0.01 eV of Gaussian smearing. The meta-GGA r²SCAN and the screened hybrid HSE06 each relaxed all the atoms, at a fixed lattice. The learned potential PET-MAD proposed the forms. Each defect is in its lowest held charge, and a group such as OH is whole unless a note says otherwise. A layer's band edges are calculated apart, in the same functional on a k-mesh, and lined up by the potential at its inner atoms. They are the bulk material's, and lack a thin layer's confinement, though a monolayer's are those of the lone sheet. A crystal's have r²SCAN's shift from spin–orbit coupling, which nothing else has, and a glass's lie in the tails of its bands. Against 10 measured activation energies of H₂'s reaction with dangling bonds and of the H's loss, with zero-point terms, HSE06 was 0.35 eV off on average (16% of their size). That missed our marks, but beat predicting no change between like cases. The others' mean misses were: HISS 0.36 eV (17%), r²SCAN 0.39 eV (18%). At the Si and Ge of a channel, its barriers counted from H₂ in the gas were on average 0.33 eV too low (21%), and its energies to free an H atom 0.48 eV too high (18%). Some of the measured barriers count from H₂ dissolved in the oxide, which could move that first error by 0.1 eV (6%) either way. Those are all in Si, SiGe, SiC or SiO₂, and no other material's, passivant's or step's energy was checked. r²SCAN's anharmonic X–H stretches were on average 2.6% from 12 measured ones, some of them on free surfaces. That failed our check, as it did no better between like cases than predicting no change. Against 10 measured levels of dangling bonds at Si and SiC under SiO₂, HSE06 was 0.58 eV off on average (28% of the gap). That failed our check, as it did no better between like cases than predicting no change. On Si its +1/0 levels were on average 0.31 eV too low (28%), and its 0/−1 levels 0.13 eV too high (12%). On SiC those of a C adatom over a second-layer C, which may not be the measured centre, were 2.01 eV too high (62%). Against 46 measured levels of main-group defects in bulk crystals, placed in the middle of such stacks' channels, HSE06 gave a value for 43, and was 0.13 eV off on average (7% of the gap). That missed our marks, but beat predicting no change between like cases. Against 24 measured levels of transition metals placed likewise, HSE06 was 0.18 eV off on average (13% of the gap). That passed our check. Against 9 measured levels in insulators, which are less surely assigned, HSE06 gave a value for 7, and was 0.54 eV off on average (8% of the insulator's calculated gap), mostly too low. That missed our marks, but beat predicting no change between like cases. Against 36 measured valence offsets at insulators, HSE06 was 0.73 eV off on average (36% of their size), mostly too low. That missed our marks, but beat predicting no change between like cases. HSE06's isotropic hyperfine couplings were a median of 22% from 9 measured ones. That missed our marks, but beat predicting no change between like cases."}, {"for": ["50%: a vacancy of O, with amorphous InGaZnO₄"], "about": "Plane-wave PAW DFT, with waves that fade out about a cutoff of 510 eV and end at 561, the one k-point (¼, ¼, ¼) and 0.01 eV of Gaussian smearing. The meta-GGA r²SCAN and the screened hybrid HSE06 each relaxed all the atoms, at a fixed lattice. The learned potential PET-MAD proposed the forms. Each defect is in its lowest held charge, and a group such as OH is whole unless a note says otherwise. A layer's band edges are calculated apart, in the same functional on a k-mesh, and lined up by the potential at its inner atoms. They are the bulk material's, and lack a thin layer's confinement, though a monolayer's are those of the lone sheet. A crystal's have r²SCAN's shift from spin–orbit coupling, which nothing else has, and a glass's lie in the tails of its bands. Against 10 measured activation energies of H₂'s reaction with dangling bonds and of the H's loss, with zero-point terms, HSE06 was 0.35 eV off on average (16% of their size). That missed our marks, but beat predicting no change between like cases. The others' mean misses were: HISS 0.36 eV (17%), r²SCAN 0.39 eV (18%). At the Si and Ge of a channel, its barriers counted from H₂ in the gas were on average 0.33 eV too low (21%), and its energies to free an H atom 0.48 eV too high (18%). Some of the measured barriers count from H₂ dissolved in the oxide, which could move that first error by 0.1 eV (6%) either way. Those are all in Si, SiGe, SiC or SiO₂, and no other material's, passivant's or step's energy was checked. r²SCAN's anharmonic X–H stretches were on average 2.6% from 12 measured ones, some of them on free surfaces. That failed our check, as it did no better between like cases than predicting no change. Against 10 measured levels of dangling bonds at Si and SiC under SiO₂, HSE06 was 0.58 eV off on average (28% of the gap). That failed our check, as it did no better between like cases than predicting no change. On Si its +1/0 levels were on average 0.31 eV too low (28%), and its 0/−1 levels 0.13 eV too high (12%). On SiC those of a C adatom over a second-layer C, which may not be the measured centre, were 2.01 eV too high (62%). Against 46 measured levels of main-group defects in bulk crystals, placed in the middle of such stacks' channels, HSE06 gave a value for 43, and was 0.13 eV off on average (7% of the gap). That missed our marks, but beat predicting no change between like cases. Against 24 measured levels of transition metals placed likewise, HSE06 was 0.18 eV off on average (13% of the gap). That passed our check. Against 9 measured levels in insulators, which are less surely assigned, HSE06 gave a value for 7, and was 0.54 eV off on average (8% of the insulator's calculated gap), mostly too low. That missed our marks, but beat predicting no change between like cases. Against 36 measured valence offsets at insulators, HSE06 was 0.73 eV off on average (36% of their size), mostly too low. That missed our marks, but beat predicting no change between like cases. HSE06's isotropic hyperfine couplings were a median of 22% from 9 measured ones. That missed our marks, but beat predicting no change between like cases. For amorphous Al₂O₃ on amorphous InGaZnO₄, the HSE06 barrier for holes from amorphous InGaZnO₄ into amorphous Al₂O₃, as a mean over its interfaces, is 1.21 eV (127%) under one laboratory's measurement, and has the opposite sign, so which side's band edge is the higher is probably wrong here."}], "members": [{"member": "25%: a vacancy of O, with amorphous InGa₃Zn₂O₈", "note": "In HSE06's charge +5 the passivant has left the vacancy's neighbours, and bonds only to O216 and O240. That charge's energies and levels are those of the open vacancy with the passivant beside it. Bare: In r²SCAN charge +2 lies 0.56 eV lower, by its relaxation alone, once the defect has moved to a site nearby, which isn't counted here. Bare: In HSE06 these atoms have left their sites in the clean stack, by up to 1.6 Å: in charge +2, Ga11 and Al164; in charge +1, Al164. The energies and levels of such a charge include that rearrangement. With the passivant: In HSE06 these atoms have left their sites in the clean stack, by up to 1.8 Å: in charge +5 and +4, Ga11, Al163, Al164 and O216; in charge +3, Ga11. The energies and levels of such a charge include that rearrangement. With the passivant: In HSE06's charge +5 and +4 the stack has rebonded well beyond the defect, and an atom over 5 Å away has moved by over 1 Å. Its energy and levels include that rearrangement. With the passivant: In HSE06 the far atoms' potential fits the model of charge +5 poorly, so its correction is less sure.", "TASK": 0.6}, {"member": "50%: a vacancy of O, with amorphous InGaZnO₄", "note": "In HSE06's charge +5 the passivant has left the vacancy's neighbours, and bonds only to O216. That charge's energies and levels are those of the open vacancy with the passivant beside it. In HSE06's charge +4 the passivant has left the vacancy's neighbours, and bonds only to O216. That charge's energies and levels are those of the open vacancy with the passivant beside it. Bare: In HSE06 charge +2 lies 0.25 eV lower, by its relaxation alone, once the defect has moved to a site nearby, which isn't counted here. Bare: In HSE06 these atoms have left their sites in the clean stack, by up to 1.8 Å: in charge +2, +1 and 0, Al178. The energies and levels of such a charge include that rearrangement. Bare: In charge +2 the atoms ended in different forms in HSE06 and r²SCAN, so part of their difference is one of structure. Bare: In HSE06's charge +2, +1 and 0 the stack has rebonded well beyond the defect, and an atom over 5 Å away has moved by over 1 Å. Its energy and levels include that rearrangement. With the passivant: In HSE06 these atoms have left their sites in the clean stack, by up to 2.9 Å: in charge +5, Ga11, Al178 and O216; in charge +4, Ga11 and Al178; in charge +3, +2 and +1, O137 and Al178. The energies and levels of such a charge include that rearrangement. With the passivant: In HSE06's charge +5, +4, +3, +2 and +1 the stack has rebonded well beyond the defect, and an atom over 5 Å away has moved by over 1 Å. Its energy and levels include that rearrangement. With the passivant: In HSE06 the far atoms' potential fits the model of charge +5 poorly, so its correction is less sure. ", "HSE06": 1.18, "HISS": 1.65, "TASK": 0.24, "r²SCAN": 0.13}]}, {"quantity": "the level +3/+2 with the passivant, in eV over the valence edge of the material that each member names", "methods_and_checks": [{"for": ["25%: a vacancy of O, with amorphous InGa₃Zn₂O₈"], "about": "Plane-wave PAW DFT, with waves that fade out about a cutoff of 510 eV and end at 561, the one k-point (¼, ¼, ¼) and 0.01 eV of Gaussian smearing. The meta-GGA r²SCAN and the screened hybrid HSE06 each relaxed all the atoms, at a fixed lattice. The learned potential PET-MAD proposed the forms. Each defect is in its lowest held charge, and a group such as OH is whole unless a note says otherwise. A layer's band edges are calculated apart, in the same functional on a k-mesh, and lined up by the potential at its inner atoms. They are the bulk material's, and lack a thin layer's confinement, though a monolayer's are those of the lone sheet. A crystal's have r²SCAN's shift from spin–orbit coupling, which nothing else has, and a glass's lie in the tails of its bands. Against 10 measured activation energies of H₂'s reaction with dangling bonds and of the H's loss, with zero-point terms, HSE06 was 0.35 eV off on average (16% of their size). That missed our marks, but beat predicting no change between like cases. The others' mean misses were: HISS 0.36 eV (17%), r²SCAN 0.39 eV (18%). At the Si and Ge of a channel, its barriers counted from H₂ in the gas were on average 0.33 eV too low (21%), and its energies to free an H atom 0.48 eV too high (18%). Some of the measured barriers count from H₂ dissolved in the oxide, which could move that first error by 0.1 eV (6%) either way. Those are all in Si, SiGe, SiC or SiO₂, and no other material's, passivant's or step's energy was checked. r²SCAN's anharmonic X–H stretches were on average 2.6% from 12 measured ones, some of them on free surfaces. That failed our check, as it did no better between like cases than predicting no change. Against 10 measured levels of dangling bonds at Si and SiC under SiO₂, HSE06 was 0.58 eV off on average (28% of the gap). That failed our check, as it did no better between like cases than predicting no change. On Si its +1/0 levels were on average 0.31 eV too low (28%), and its 0/−1 levels 0.13 eV too high (12%). On SiC those of a C adatom over a second-layer C, which may not be the measured centre, were 2.01 eV too high (62%). Against 46 measured levels of main-group defects in bulk crystals, placed in the middle of such stacks' channels, HSE06 gave a value for 43, and was 0.13 eV off on average (7% of the gap). That missed our marks, but beat predicting no change between like cases. Against 24 measured levels of transition metals placed likewise, HSE06 was 0.18 eV off on average (13% of the gap). That passed our check. Against 9 measured levels in insulators, which are less surely assigned, HSE06 gave a value for 7, and was 0.54 eV off on average (8% of the insulator's calculated gap), mostly too low. That missed our marks, but beat predicting no change between like cases. Against 36 measured valence offsets at insulators, HSE06 was 0.73 eV off on average (36% of their size), mostly too low. That missed our marks, but beat predicting no change between like cases. HSE06's isotropic hyperfine couplings were a median of 22% from 9 measured ones. That missed our marks, but beat predicting no change between like cases."}, {"for": ["50%: a vacancy of O, with amorphous InGaZnO₄"], "about": "Plane-wave PAW DFT, with waves that fade out about a cutoff of 510 eV and end at 561, the one k-point (¼, ¼, ¼) and 0.01 eV of Gaussian smearing. The meta-GGA r²SCAN and the screened hybrid HSE06 each relaxed all the atoms, at a fixed lattice. The learned potential PET-MAD proposed the forms. Each defect is in its lowest held charge, and a group such as OH is whole unless a note says otherwise. A layer's band edges are calculated apart, in the same functional on a k-mesh, and lined up by the potential at its inner atoms. They are the bulk material's, and lack a thin layer's confinement, though a monolayer's are those of the lone sheet. A crystal's have r²SCAN's shift from spin–orbit coupling, which nothing else has, and a glass's lie in the tails of its bands. Against 10 measured activation energies of H₂'s reaction with dangling bonds and of the H's loss, with zero-point terms, HSE06 was 0.35 eV off on average (16% of their size). That missed our marks, but beat predicting no change between like cases. The others' mean misses were: HISS 0.36 eV (17%), r²SCAN 0.39 eV (18%). At the Si and Ge of a channel, its barriers counted from H₂ in the gas were on average 0.33 eV too low (21%), and its energies to free an H atom 0.48 eV too high (18%). Some of the measured barriers count from H₂ dissolved in the oxide, which could move that first error by 0.1 eV (6%) either way. Those are all in Si, SiGe, SiC or SiO₂, and no other material's, passivant's or step's energy was checked. r²SCAN's anharmonic X–H stretches were on average 2.6% from 12 measured ones, some of them on free surfaces. That failed our check, as it did no better between like cases than predicting no change. Against 10 measured levels of dangling bonds at Si and SiC under SiO₂, HSE06 was 0.58 eV off on average (28% of the gap). That failed our check, as it did no better between like cases than predicting no change. On Si its +1/0 levels were on average 0.31 eV too low (28%), and its 0/−1 levels 0.13 eV too high (12%). On SiC those of a C adatom over a second-layer C, which may not be the measured centre, were 2.01 eV too high (62%). Against 46 measured levels of main-group defects in bulk crystals, placed in the middle of such stacks' channels, HSE06 gave a value for 43, and was 0.13 eV off on average (7% of the gap). That missed our marks, but beat predicting no change between like cases. Against 24 measured levels of transition metals placed likewise, HSE06 was 0.18 eV off on average (13% of the gap). That passed our check. Against 9 measured levels in insulators, which are less surely assigned, HSE06 gave a value for 7, and was 0.54 eV off on average (8% of the insulator's calculated gap), mostly too low. That missed our marks, but beat predicting no change between like cases. Against 36 measured valence offsets at insulators, HSE06 was 0.73 eV off on average (36% of their size), mostly too low. That missed our marks, but beat predicting no change between like cases. HSE06's isotropic hyperfine couplings were a median of 22% from 9 measured ones. That missed our marks, but beat predicting no change between like cases. For amorphous Al₂O₃ on amorphous InGaZnO₄, the HSE06 barrier for holes from amorphous InGaZnO₄ into amorphous Al₂O₃, as a mean over its interfaces, is 1.21 eV (127%) under one laboratory's measurement, and has the opposite sign, so which side's band edge is the higher is probably wrong here."}], "members": [{"member": "25%: a vacancy of O, with amorphous InGa₃Zn₂O₈", "note": "In HSE06 these two charges are never the lowest together. In HSE06's charge +5 the passivant has left the vacancy's neighbours, and bonds only to O216 and O240. That charge's energies and levels are those of the open vacancy with the passivant beside it. Bare: In r²SCAN charge +2 lies 0.56 eV lower, by its relaxation alone, once the defect has moved to a site nearby, which isn't counted here. Bare: In HSE06 these atoms have left their sites in the clean stack, by up to 1.6 Å: in charge +2, Ga11 and Al164; in charge +1, Al164. The energies and levels of such a charge include that rearrangement. With the passivant: In HSE06 these atoms have left their sites in the clean stack, by up to 1.8 Å: in charge +5 and +4, Ga11, Al163, Al164 and O216; in charge +3, Ga11. The energies and levels of such a charge include that rearrangement. With the passivant: In HSE06's charge +5 and +4 the stack has rebonded well beyond the defect, and an atom over 5 Å away has moved by over 1 Å. Its energy and levels include that rearrangement. With the passivant: In HSE06 the far atoms' potential fits the model of charge +5 poorly, so its correction is less sure.", "HSE06": 1.16, "HISS": 1.75, "TASK": 0.54}, {"member": "50%: a vacancy of O, with amorphous InGaZnO₄", "note": "In HSE06 these two charges are never the lowest together. In HSE06's charge +5 the passivant has left the vacancy's neighbours, and bonds only to O216. That charge's energies and levels are those of the open vacancy with the passivant beside it. In HSE06's charge +4 the passivant has left the vacancy's neighbours, and bonds only to O216. That charge's energies and levels are those of the open vacancy with the passivant beside it. Bare: In HSE06 charge +2 lies 0.25 eV lower, by its relaxation alone, once the defect has moved to a site nearby, which isn't counted here. Bare: In HSE06 these atoms have left their sites in the clean stack, by up to 1.8 Å: in charge +2, +1 and 0, Al178. The energies and levels of such a charge include that rearrangement. Bare: In charge +2 the atoms ended in different forms in HSE06 and r²SCAN, so part of their difference is one of structure. Bare: In HSE06's charge +2, +1 and 0 the stack has rebonded well beyond the defect, and an atom over 5 Å away has moved by over 1 Å. Its energy and levels include that rearrangement. With the passivant: In HSE06 these atoms have left their sites in the clean stack, by up to 2.9 Å: in charge +5, Ga11, Al178 and O216; in charge +4, Ga11 and Al178; in charge +3, +2 and +1, O137 and Al178. The energies and levels of such a charge include that rearrangement. With the passivant: In HSE06's charge +5, +4, +3, +2 and +1 the stack has rebonded well beyond the defect, and an atom over 5 Å away has moved by over 1 Å. Its energy and levels include that rearrangement. With the passivant: In HSE06 the far atoms' potential fits the model of charge +5 poorly, so its correction is less sure. "}]}, {"quantity": "the level +2/+1 with the passivant, in eV over the valence edge of the material that each member names", "methods_and_checks": [{"for": ["25%: a vacancy of O, with amorphous InGa₃Zn₂O₈"], "about": "Plane-wave PAW DFT, with waves that fade out about a cutoff of 510 eV and end at 561, the one k-point (¼, ¼, ¼) and 0.01 eV of Gaussian smearing. The meta-GGA r²SCAN and the screened hybrid HSE06 each relaxed all the atoms, at a fixed lattice. The learned potential PET-MAD proposed the forms. Each defect is in its lowest held charge, and a group such as OH is whole unless a note says otherwise. A layer's band edges are calculated apart, in the same functional on a k-mesh, and lined up by the potential at its inner atoms. They are the bulk material's, and lack a thin layer's confinement, though a monolayer's are those of the lone sheet. A crystal's have r²SCAN's shift from spin–orbit coupling, which nothing else has, and a glass's lie in the tails of its bands. Against 10 measured activation energies of H₂'s reaction with dangling bonds and of the H's loss, with zero-point terms, HSE06 was 0.35 eV off on average (16% of their size). That missed our marks, but beat predicting no change between like cases. The others' mean misses were: HISS 0.36 eV (17%), r²SCAN 0.39 eV (18%). At the Si and Ge of a channel, its barriers counted from H₂ in the gas were on average 0.33 eV too low (21%), and its energies to free an H atom 0.48 eV too high (18%). Some of the measured barriers count from H₂ dissolved in the oxide, which could move that first error by 0.1 eV (6%) either way. Those are all in Si, SiGe, SiC or SiO₂, and no other material's, passivant's or step's energy was checked. r²SCAN's anharmonic X–H stretches were on average 2.6% from 12 measured ones, some of them on free surfaces. That failed our check, as it did no better between like cases than predicting no change. Against 10 measured levels of dangling bonds at Si and SiC under SiO₂, HSE06 was 0.58 eV off on average (28% of the gap). That failed our check, as it did no better between like cases than predicting no change. On Si its +1/0 levels were on average 0.31 eV too low (28%), and its 0/−1 levels 0.13 eV too high (12%). On SiC those of a C adatom over a second-layer C, which may not be the measured centre, were 2.01 eV too high (62%). Against 46 measured levels of main-group defects in bulk crystals, placed in the middle of such stacks' channels, HSE06 gave a value for 43, and was 0.13 eV off on average (7% of the gap). That missed our marks, but beat predicting no change between like cases. Against 24 measured levels of transition metals placed likewise, HSE06 was 0.18 eV off on average (13% of the gap). That passed our check. Against 9 measured levels in insulators, which are less surely assigned, HSE06 gave a value for 7, and was 0.54 eV off on average (8% of the insulator's calculated gap), mostly too low. That missed our marks, but beat predicting no change between like cases. Against 36 measured valence offsets at insulators, HSE06 was 0.73 eV off on average (36% of their size), mostly too low. That missed our marks, but beat predicting no change between like cases. HSE06's isotropic hyperfine couplings were a median of 22% from 9 measured ones. That missed our marks, but beat predicting no change between like cases."}, {"for": ["50%: a vacancy of O, with amorphous InGaZnO₄"], "about": "Plane-wave PAW DFT, with waves that fade out about a cutoff of 510 eV and end at 561, the one k-point (¼, ¼, ¼) and 0.01 eV of Gaussian smearing. The meta-GGA r²SCAN and the screened hybrid HSE06 each relaxed all the atoms, at a fixed lattice. The learned potential PET-MAD proposed the forms. Each defect is in its lowest held charge, and a group such as OH is whole unless a note says otherwise. A layer's band edges are calculated apart, in the same functional on a k-mesh, and lined up by the potential at its inner atoms. They are the bulk material's, and lack a thin layer's confinement, though a monolayer's are those of the lone sheet. A crystal's have r²SCAN's shift from spin–orbit coupling, which nothing else has, and a glass's lie in the tails of its bands. Against 10 measured activation energies of H₂'s reaction with dangling bonds and of the H's loss, with zero-point terms, HSE06 was 0.35 eV off on average (16% of their size). That missed our marks, but beat predicting no change between like cases. The others' mean misses were: HISS 0.36 eV (17%), r²SCAN 0.39 eV (18%). At the Si and Ge of a channel, its barriers counted from H₂ in the gas were on average 0.33 eV too low (21%), and its energies to free an H atom 0.48 eV too high (18%). Some of the measured barriers count from H₂ dissolved in the oxide, which could move that first error by 0.1 eV (6%) either way. Those are all in Si, SiGe, SiC or SiO₂, and no other material's, passivant's or step's energy was checked. r²SCAN's anharmonic X–H stretches were on average 2.6% from 12 measured ones, some of them on free surfaces. That failed our check, as it did no better between like cases than predicting no change. Against 10 measured levels of dangling bonds at Si and SiC under SiO₂, HSE06 was 0.58 eV off on average (28% of the gap). That failed our check, as it did no better between like cases than predicting no change. On Si its +1/0 levels were on average 0.31 eV too low (28%), and its 0/−1 levels 0.13 eV too high (12%). On SiC those of a C adatom over a second-layer C, which may not be the measured centre, were 2.01 eV too high (62%). Against 46 measured levels of main-group defects in bulk crystals, placed in the middle of such stacks' channels, HSE06 gave a value for 43, and was 0.13 eV off on average (7% of the gap). That missed our marks, but beat predicting no change between like cases. Against 24 measured levels of transition metals placed likewise, HSE06 was 0.18 eV off on average (13% of the gap). That passed our check. Against 9 measured levels in insulators, which are less surely assigned, HSE06 gave a value for 7, and was 0.54 eV off on average (8% of the insulator's calculated gap), mostly too low. That missed our marks, but beat predicting no change between like cases. Against 36 measured valence offsets at insulators, HSE06 was 0.73 eV off on average (36% of their size), mostly too low. That missed our marks, but beat predicting no change between like cases. HSE06's isotropic hyperfine couplings were a median of 22% from 9 measured ones. That missed our marks, but beat predicting no change between like cases. For amorphous Al₂O₃ on amorphous InGaZnO₄, the HSE06 barrier for holes from amorphous InGaZnO₄ into amorphous Al₂O₃, as a mean over its interfaces, is 1.21 eV (127%) under one laboratory's measurement, and has the opposite sign, so which side's band edge is the higher is probably wrong here."}], "members": [{"member": "25%: a vacancy of O, with amorphous InGa₃Zn₂O₈", "note": "In HSE06's charge +5 the passivant has left the vacancy's neighbours, and bonds only to O216 and O240. That charge's energies and levels are those of the open vacancy with the passivant beside it. Bare: In r²SCAN charge +2 lies 0.56 eV lower, by its relaxation alone, once the defect has moved to a site nearby, which isn't counted here. Bare: In HSE06 these atoms have left their sites in the clean stack, by up to 1.6 Å: in charge +2, Ga11 and Al164; in charge +1, Al164. The energies and levels of such a charge include that rearrangement. With the passivant: In HSE06 these atoms have left their sites in the clean stack, by up to 1.8 Å: in charge +5 and +4, Ga11, Al163, Al164 and O216; in charge +3, Ga11. The energies and levels of such a charge include that rearrangement. With the passivant: In HSE06's charge +5 and +4 the stack has rebonded well beyond the defect, and an atom over 5 Å away has moved by over 1 Å. Its energy and levels include that rearrangement. With the passivant: In HSE06 the far atoms' potential fits the model of charge +5 poorly, so its correction is less sure.", "HSE06": 1.44, "HISS": 2.04, "TASK": 0.55}, {"member": "50%: a vacancy of O, with amorphous InGaZnO₄", "note": "In HSE06 these two charges are never the lowest together. In HSE06's charge +5 the passivant has left the vacancy's neighbours, and bonds only to O216. That charge's energies and levels are those of the open vacancy with the passivant beside it. In HSE06's charge +4 the passivant has left the vacancy's neighbours, and bonds only to O216. That charge's energies and levels are those of the open vacancy with the passivant beside it. Bare: In HSE06 charge +2 lies 0.25 eV lower, by its relaxation alone, once the defect has moved to a site nearby, which isn't counted here. Bare: In HSE06 these atoms have left their sites in the clean stack, by up to 1.8 Å: in charge +2, +1 and 0, Al178. The energies and levels of such a charge include that rearrangement. Bare: In charge +2 the atoms ended in different forms in HSE06 and r²SCAN, so part of their difference is one of structure. Bare: In HSE06's charge +2, +1 and 0 the stack has rebonded well beyond the defect, and an atom over 5 Å away has moved by over 1 Å. Its energy and levels include that rearrangement. With the passivant: In HSE06 these atoms have left their sites in the clean stack, by up to 2.9 Å: in charge +5, Ga11, Al178 and O216; in charge +4, Ga11 and Al178; in charge +3, +2 and +1, O137 and Al178. The energies and levels of such a charge include that rearrangement. With the passivant: In HSE06's charge +5, +4, +3, +2 and +1 the stack has rebonded well beyond the defect, and an atom over 5 Å away has moved by over 1 Å. Its energy and levels include that rearrangement. With the passivant: In HSE06 the far atoms' potential fits the model of charge +5 poorly, so its correction is less sure. "}]}, {"quantity": "the level +1/0 with the passivant, in eV over the valence edge of the material that each member names", "methods_and_checks": [{"for": ["25%: a vacancy of O, with amorphous InGa₃Zn₂O₈"], "about": "Plane-wave PAW DFT, with waves that fade out about a cutoff of 510 eV and end at 561, the one k-point (¼, ¼, ¼) and 0.01 eV of Gaussian smearing. The meta-GGA r²SCAN and the screened hybrid HSE06 each relaxed all the atoms, at a fixed lattice. The learned potential PET-MAD proposed the forms. Each defect is in its lowest held charge, and a group such as OH is whole unless a note says otherwise. A layer's band edges are calculated apart, in the same functional on a k-mesh, and lined up by the potential at its inner atoms. They are the bulk material's, and lack a thin layer's confinement, though a monolayer's are those of the lone sheet. A crystal's have r²SCAN's shift from spin–orbit coupling, which nothing else has, and a glass's lie in the tails of its bands. Against 10 measured activation energies of H₂'s reaction with dangling bonds and of the H's loss, with zero-point terms, HSE06 was 0.35 eV off on average (16% of their size). That missed our marks, but beat predicting no change between like cases. The others' mean misses were: HISS 0.36 eV (17%), r²SCAN 0.39 eV (18%). At the Si and Ge of a channel, its barriers counted from H₂ in the gas were on average 0.33 eV too low (21%), and its energies to free an H atom 0.48 eV too high (18%). Some of the measured barriers count from H₂ dissolved in the oxide, which could move that first error by 0.1 eV (6%) either way. Those are all in Si, SiGe, SiC or SiO₂, and no other material's, passivant's or step's energy was checked. r²SCAN's anharmonic X–H stretches were on average 2.6% from 12 measured ones, some of them on free surfaces. That failed our check, as it did no better between like cases than predicting no change. Against 10 measured levels of dangling bonds at Si and SiC under SiO₂, HSE06 was 0.58 eV off on average (28% of the gap). That failed our check, as it did no better between like cases than predicting no change. On Si its +1/0 levels were on average 0.31 eV too low (28%), and its 0/−1 levels 0.13 eV too high (12%). On SiC those of a C adatom over a second-layer C, which may not be the measured centre, were 2.01 eV too high (62%). Against 46 measured levels of main-group defects in bulk crystals, placed in the middle of such stacks' channels, HSE06 gave a value for 43, and was 0.13 eV off on average (7% of the gap). That missed our marks, but beat predicting no change between like cases. Against 24 measured levels of transition metals placed likewise, HSE06 was 0.18 eV off on average (13% of the gap). That passed our check. Against 9 measured levels in insulators, which are less surely assigned, HSE06 gave a value for 7, and was 0.54 eV off on average (8% of the insulator's calculated gap), mostly too low. That missed our marks, but beat predicting no change between like cases. Against 36 measured valence offsets at insulators, HSE06 was 0.73 eV off on average (36% of their size), mostly too low. That missed our marks, but beat predicting no change between like cases. HSE06's isotropic hyperfine couplings were a median of 22% from 9 measured ones. That missed our marks, but beat predicting no change between like cases."}, {"for": ["50%: a vacancy of O, with amorphous InGaZnO₄"], "about": "Plane-wave PAW DFT, with waves that fade out about a cutoff of 510 eV and end at 561, the one k-point (¼, ¼, ¼) and 0.01 eV of Gaussian smearing. The meta-GGA r²SCAN and the screened hybrid HSE06 each relaxed all the atoms, at a fixed lattice. The learned potential PET-MAD proposed the forms. Each defect is in its lowest held charge, and a group such as OH is whole unless a note says otherwise. A layer's band edges are calculated apart, in the same functional on a k-mesh, and lined up by the potential at its inner atoms. They are the bulk material's, and lack a thin layer's confinement, though a monolayer's are those of the lone sheet. A crystal's have r²SCAN's shift from spin–orbit coupling, which nothing else has, and a glass's lie in the tails of its bands. Against 10 measured activation energies of H₂'s reaction with dangling bonds and of the H's loss, with zero-point terms, HSE06 was 0.35 eV off on average (16% of their size). That missed our marks, but beat predicting no change between like cases. The others' mean misses were: HISS 0.36 eV (17%), r²SCAN 0.39 eV (18%). At the Si and Ge of a channel, its barriers counted from H₂ in the gas were on average 0.33 eV too low (21%), and its energies to free an H atom 0.48 eV too high (18%). Some of the measured barriers count from H₂ dissolved in the oxide, which could move that first error by 0.1 eV (6%) either way. Those are all in Si, SiGe, SiC or SiO₂, and no other material's, passivant's or step's energy was checked. r²SCAN's anharmonic X–H stretches were on average 2.6% from 12 measured ones, some of them on free surfaces. That failed our check, as it did no better between like cases than predicting no change. Against 10 measured levels of dangling bonds at Si and SiC under SiO₂, HSE06 was 0.58 eV off on average (28% of the gap). That failed our check, as it did no better between like cases than predicting no change. On Si its +1/0 levels were on average 0.31 eV too low (28%), and its 0/−1 levels 0.13 eV too high (12%). On SiC those of a C adatom over a second-layer C, which may not be the measured centre, were 2.01 eV too high (62%). Against 46 measured levels of main-group defects in bulk crystals, placed in the middle of such stacks' channels, HSE06 gave a value for 43, and was 0.13 eV off on average (7% of the gap). That missed our marks, but beat predicting no change between like cases. Against 24 measured levels of transition metals placed likewise, HSE06 was 0.18 eV off on average (13% of the gap). That passed our check. Against 9 measured levels in insulators, which are less surely assigned, HSE06 gave a value for 7, and was 0.54 eV off on average (8% of the insulator's calculated gap), mostly too low. That missed our marks, but beat predicting no change between like cases. Against 36 measured valence offsets at insulators, HSE06 was 0.73 eV off on average (36% of their size), mostly too low. That missed our marks, but beat predicting no change between like cases. HSE06's isotropic hyperfine couplings were a median of 22% from 9 measured ones. That missed our marks, but beat predicting no change between like cases. For amorphous Al₂O₃ on amorphous InGaZnO₄, the HSE06 barrier for holes from amorphous InGaZnO₄ into amorphous Al₂O₃, as a mean over its interfaces, is 1.21 eV (127%) under one laboratory's measurement, and has the opposite sign, so which side's band edge is the higher is probably wrong here."}], "members": [{"member": "25%: a vacancy of O, with amorphous InGa₃Zn₂O₈", "note": "In HSE06's charge +5 the passivant has left the vacancy's neighbours, and bonds only to O216 and O240. That charge's energies and levels are those of the open vacancy with the passivant beside it. Bare: In r²SCAN charge +2 lies 0.56 eV lower, by its relaxation alone, once the defect has moved to a site nearby, which isn't counted here. Bare: In HSE06 these atoms have left their sites in the clean stack, by up to 1.6 Å: in charge +2, Ga11 and Al164; in charge +1, Al164. The energies and levels of such a charge include that rearrangement. With the passivant: In HSE06 these atoms have left their sites in the clean stack, by up to 1.8 Å: in charge +5 and +4, Ga11, Al163, Al164 and O216; in charge +3, Ga11. The energies and levels of such a charge include that rearrangement. With the passivant: In HSE06's charge +5 and +4 the stack has rebonded well beyond the defect, and an atom over 5 Å away has moved by over 1 Å. Its energy and levels include that rearrangement. With the passivant: In HSE06 the far atoms' potential fits the model of charge +5 poorly, so its correction is less sure.", "HSE06": 1.95, "HISS": 2.26, "TASK": 0.62, "r²SCAN": 0.88}, {"member": "50%: a vacancy of O, with amorphous InGaZnO₄", "note": "In HSE06 these two charges are never the lowest together. In HSE06's charge +5 the passivant has left the vacancy's neighbours, and bonds only to O216. That charge's energies and levels are those of the open vacancy with the passivant beside it. In HSE06's charge +4 the passivant has left the vacancy's neighbours, and bonds only to O216. That charge's energies and levels are those of the open vacancy with the passivant beside it. Bare: In HSE06 charge +2 lies 0.25 eV lower, by its relaxation alone, once the defect has moved to a site nearby, which isn't counted here. Bare: In HSE06 these atoms have left their sites in the clean stack, by up to 1.8 Å: in charge +2, +1 and 0, Al178. The energies and levels of such a charge include that rearrangement. Bare: In charge +2 the atoms ended in different forms in HSE06 and r²SCAN, so part of their difference is one of structure. Bare: In HSE06's charge +2, +1 and 0 the stack has rebonded well beyond the defect, and an atom over 5 Å away has moved by over 1 Å. Its energy and levels include that rearrangement. With the passivant: In HSE06 these atoms have left their sites in the clean stack, by up to 2.9 Å: in charge +5, Ga11, Al178 and O216; in charge +4, Ga11 and Al178; in charge +3, +2 and +1, O137 and Al178. The energies and levels of such a charge include that rearrangement. With the passivant: In HSE06's charge +5, +4, +3, +2 and +1 the stack has rebonded well beyond the defect, and an atom over 5 Å away has moved by over 1 Å. Its energy and levels include that rearrangement. With the passivant: In HSE06 the far atoms' potential fits the model of charge +5 poorly, so its correction is less sure. ", "HSE06": 0.6}]}, {"quantity": "the level 0/−1 with the passivant, in eV over the valence edge of the material that each member names", "methods_and_checks": [{"for": ["25%: a vacancy of O, with amorphous InGa₃Zn₂O₈"], "about": "Plane-wave PAW DFT, with waves that fade out about a cutoff of 510 eV and end at 561, the one k-point (¼, ¼, ¼) and 0.01 eV of Gaussian smearing. The meta-GGA r²SCAN and the screened hybrid HSE06 each relaxed all the atoms, at a fixed lattice. The learned potential PET-MAD proposed the forms. Each defect is in its lowest held charge, and a group such as OH is whole unless a note says otherwise. A layer's band edges are calculated apart, in the same functional on a k-mesh, and lined up by the potential at its inner atoms. They are the bulk material's, and lack a thin layer's confinement, though a monolayer's are those of the lone sheet. A crystal's have r²SCAN's shift from spin–orbit coupling, which nothing else has, and a glass's lie in the tails of its bands. Against 10 measured activation energies of H₂'s reaction with dangling bonds and of the H's loss, with zero-point terms, HSE06 was 0.35 eV off on average (16% of their size). That missed our marks, but beat predicting no change between like cases. The others' mean misses were: HISS 0.36 eV (17%), r²SCAN 0.39 eV (18%). At the Si and Ge of a channel, its barriers counted from H₂ in the gas were on average 0.33 eV too low (21%), and its energies to free an H atom 0.48 eV too high (18%). Some of the measured barriers count from H₂ dissolved in the oxide, which could move that first error by 0.1 eV (6%) either way. Those are all in Si, SiGe, SiC or SiO₂, and no other material's, passivant's or step's energy was checked. r²SCAN's anharmonic X–H stretches were on average 2.6% from 12 measured ones, some of them on free surfaces. That failed our check, as it did no better between like cases than predicting no change. Against 10 measured levels of dangling bonds at Si and SiC under SiO₂, HSE06 was 0.58 eV off on average (28% of the gap). That failed our check, as it did no better between like cases than predicting no change. On Si its +1/0 levels were on average 0.31 eV too low (28%), and its 0/−1 levels 0.13 eV too high (12%). On SiC those of a C adatom over a second-layer C, which may not be the measured centre, were 2.01 eV too high (62%). Against 46 measured levels of main-group defects in bulk crystals, placed in the middle of such stacks' channels, HSE06 gave a value for 43, and was 0.13 eV off on average (7% of the gap). That missed our marks, but beat predicting no change between like cases. Against 24 measured levels of transition metals placed likewise, HSE06 was 0.18 eV off on average (13% of the gap). That passed our check. Against 9 measured levels in insulators, which are less surely assigned, HSE06 gave a value for 7, and was 0.54 eV off on average (8% of the insulator's calculated gap), mostly too low. That missed our marks, but beat predicting no change between like cases. Against 36 measured valence offsets at insulators, HSE06 was 0.73 eV off on average (36% of their size), mostly too low. That missed our marks, but beat predicting no change between like cases. HSE06's isotropic hyperfine couplings were a median of 22% from 9 measured ones. That missed our marks, but beat predicting no change between like cases."}, {"for": ["50%: a vacancy of O, with amorphous InGaZnO₄"], "about": "Plane-wave PAW DFT, with waves that fade out about a cutoff of 510 eV and end at 561, the one k-point (¼, ¼, ¼) and 0.01 eV of Gaussian smearing. The meta-GGA r²SCAN and the screened hybrid HSE06 each relaxed all the atoms, at a fixed lattice. The learned potential PET-MAD proposed the forms. Each defect is in its lowest held charge, and a group such as OH is whole unless a note says otherwise. A layer's band edges are calculated apart, in the same functional on a k-mesh, and lined up by the potential at its inner atoms. They are the bulk material's, and lack a thin layer's confinement, though a monolayer's are those of the lone sheet. A crystal's have r²SCAN's shift from spin–orbit coupling, which nothing else has, and a glass's lie in the tails of its bands. Against 10 measured activation energies of H₂'s reaction with dangling bonds and of the H's loss, with zero-point terms, HSE06 was 0.35 eV off on average (16% of their size). That missed our marks, but beat predicting no change between like cases. The others' mean misses were: HISS 0.36 eV (17%), r²SCAN 0.39 eV (18%). At the Si and Ge of a channel, its barriers counted from H₂ in the gas were on average 0.33 eV too low (21%), and its energies to free an H atom 0.48 eV too high (18%). Some of the measured barriers count from H₂ dissolved in the oxide, which could move that first error by 0.1 eV (6%) either way. Those are all in Si, SiGe, SiC or SiO₂, and no other material's, passivant's or step's energy was checked. r²SCAN's anharmonic X–H stretches were on average 2.6% from 12 measured ones, some of them on free surfaces. That failed our check, as it did no better between like cases than predicting no change. Against 10 measured levels of dangling bonds at Si and SiC under SiO₂, HSE06 was 0.58 eV off on average (28% of the gap). That failed our check, as it did no better between like cases than predicting no change. On Si its +1/0 levels were on average 0.31 eV too low (28%), and its 0/−1 levels 0.13 eV too high (12%). On SiC those of a C adatom over a second-layer C, which may not be the measured centre, were 2.01 eV too high (62%). Against 46 measured levels of main-group defects in bulk crystals, placed in the middle of such stacks' channels, HSE06 gave a value for 43, and was 0.13 eV off on average (7% of the gap). That missed our marks, but beat predicting no change between like cases. Against 24 measured levels of transition metals placed likewise, HSE06 was 0.18 eV off on average (13% of the gap). That passed our check. Against 9 measured levels in insulators, which are less surely assigned, HSE06 gave a value for 7, and was 0.54 eV off on average (8% of the insulator's calculated gap), mostly too low. That missed our marks, but beat predicting no change between like cases. Against 36 measured valence offsets at insulators, HSE06 was 0.73 eV off on average (36% of their size), mostly too low. That missed our marks, but beat predicting no change between like cases. HSE06's isotropic hyperfine couplings were a median of 22% from 9 measured ones. That missed our marks, but beat predicting no change between like cases. For amorphous Al₂O₃ on amorphous InGaZnO₄, the HSE06 barrier for holes from amorphous InGaZnO₄ into amorphous Al₂O₃, as a mean over its interfaces, is 1.21 eV (127%) under one laboratory's measurement, and has the opposite sign, so which side's band edge is the higher is probably wrong here."}], "members": [{"member": "25%: a vacancy of O, with amorphous InGa₃Zn₂O₈", "note": "In HSE06's charge +5 the passivant has left the vacancy's neighbours, and bonds only to O216 and O240. That charge's energies and levels are those of the open vacancy with the passivant beside it. Bare: In r²SCAN charge +2 lies 0.56 eV lower, by its relaxation alone, once the defect has moved to a site nearby, which isn't counted here. Bare: In HSE06 these atoms have left their sites in the clean stack, by up to 1.6 Å: in charge +2, Ga11 and Al164; in charge +1, Al164. The energies and levels of such a charge include that rearrangement. With the passivant: In HSE06 these atoms have left their sites in the clean stack, by up to 1.8 Å: in charge +5 and +4, Ga11, Al163, Al164 and O216; in charge +3, Ga11. The energies and levels of such a charge include that rearrangement. With the passivant: In HSE06's charge +5 and +4 the stack has rebonded well beyond the defect, and an atom over 5 Å away has moved by over 1 Å. Its energy and levels include that rearrangement. With the passivant: In HSE06 the far atoms' potential fits the model of charge +5 poorly, so its correction is less sure.", "HSE06": 1.99, "HISS": 2.71, "TASK": 0.99, "r²SCAN": 1.14}, {"member": "50%: a vacancy of O, with amorphous InGaZnO₄", "note": "In HSE06's charge +5 the passivant has left the vacancy's neighbours, and bonds only to O216. That charge's energies and levels are those of the open vacancy with the passivant beside it. In HSE06's charge +4 the passivant has left the vacancy's neighbours, and bonds only to O216. That charge's energies and levels are those of the open vacancy with the passivant beside it. Bare: In HSE06 charge +2 lies 0.25 eV lower, by its relaxation alone, once the defect has moved to a site nearby, which isn't counted here. Bare: In HSE06 these atoms have left their sites in the clean stack, by up to 1.8 Å: in charge +2, +1 and 0, Al178. The energies and levels of such a charge include that rearrangement. Bare: In charge +2 the atoms ended in different forms in HSE06 and r²SCAN, so part of their difference is one of structure. Bare: In HSE06's charge +2, +1 and 0 the stack has rebonded well beyond the defect, and an atom over 5 Å away has moved by over 1 Å. Its energy and levels include that rearrangement. With the passivant: In HSE06 these atoms have left their sites in the clean stack, by up to 2.9 Å: in charge +5, Ga11, Al178 and O216; in charge +4, Ga11 and Al178; in charge +3, +2 and +1, O137 and Al178. The energies and levels of such a charge include that rearrangement. With the passivant: In HSE06's charge +5, +4, +3, +2 and +1 the stack has rebonded well beyond the defect, and an atom over 5 Å away has moved by over 1 Å. Its energy and levels include that rearrangement. With the passivant: In HSE06 the far atoms' potential fits the model of charge +5 poorly, so its correction is less sure. ", "HSE06": 2.32, "HISS": 2.99, "TASK": 1.37, "r²SCAN": 1.44}], "agreement": {"margin": 0.05, "HISS against HSE06": {"on_each_member's_sign": {"agree": 2, "disagree": 0}, "on_each_pair's_order": {"agree": 1, "disagree": 0}, "mean_difference": 0.695, "mean_absolute_difference_as_percent_of_the_mean_size": 32.3, "mean_absolute_difference_in_changes_between_members_as_percent_of_their_mean_size": 15.2}, "TASK against HSE06": {"on_each_member's_sign": {"agree": 2, "disagree": 0}, "on_each_pair's_order": {"agree": 1, "disagree": 0}, "mean_difference": -0.975, "mean_absolute_difference_as_percent_of_the_mean_size": 45.2, "mean_absolute_difference_in_changes_between_members_as_percent_of_their_mean_size": 15.2}, "r²SCAN against HSE06": {"on_each_member's_sign": {"agree": 2, "disagree": 0}, "on_each_pair's_order": {"agree": 1, "disagree": 0}, "mean_difference": -0.865, "mean_absolute_difference_as_percent_of_the_mean_size": 40.1, "mean_absolute_difference_in_changes_between_members_as_percent_of_their_mean_size": 9.1}}}]}